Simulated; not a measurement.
{"formula": "NaAgNpCl6", "space_group": "P-31c", "property": "magnetic ground state among collinear orders", "method": {"name": "r²SCAN+rVV10", "program": "dft", "known_error": "On compounds of Ce, Yb and the actinides in our tests, it told rightly whether a magnet has a net moment or is an antiferromagnet in 29 of 41, and gave moments to 30 of 43 that have no magnetic order."}, "notes": ["The moments are spins alone, and a site's is that within a sphere whose radius is about 0.4 of its atom's shortest bond.", "The values with spin–orbit coupling rest on a further run, with no atom moved and the spins started along c. All the others leave it out. A small change in an actinide's spin doesn't show that the coupling matters little.", "A partly filled 5f shell has several states in r²SCAN, and a calculation can end in one that is up to 0.1 eV per atom above the lowest, with another gap and another ranking of the magnetic orders.", "The moments on neptunium are the spins alone, without the orbital moment, which opposes the spin and is usually as large or larger. The real moments on neptunium, and their order, may be quite different, or they may vanish.", "r²SCAN puts the filled 5f levels of neptunium too high and the empty ones too low, so the real gap may be much wider than r²SCAN's, as it was by 1.5 to 2 eV in our tests of three dioxides.", "With spin–orbit coupling a gap in r²SCAN+rVV10 is usually too narrow, so it needn't be nearer the real one than the gap without."], "caution": "Some of these results are doubtful; see the notes after them.", "values": {"magnetic_order": "ferromagnetic", "kind_of_order_is_decided_in_this_method": false, "net_moment_μB_per_formula_unit": 3.0, "magnetisation_T": 0.15, "site_moments_μB": {"Np": 2.88}, "with_spin_orbit": {"sizes_of_spin_moments_μB": {"Np": 2.73}, "net_spin_moment_μB_per_formula_unit": 2.87}, "without_it_on_the_same_k_points": {"sizes_of_spin_moments_μB": {"Np": 2.88}, "net_spin_moment_μB_per_formula_unit": 3.0}, "list_of_orders": [{"order": "parallel spins", "energy_meV_per_magnetic_atom": 0}, {"order": "spins opposed in 2/3 of the Np–Np pairs at 6.77 Å and 1/3 at 7.08 Å", "energy_meV_per_magnetic_atom": 0.1}, {"order": "spins opposed in none of the Np–Np pairs at 6.77 Å and half at 7.08 Å", "energy_meV_per_magnetic_atom": 0.1}, {"order": "spins opposed in 2/3 of the Np–Np pairs at 6.77 Å and 2/3 at 7.08 Å", "energy_meV_per_magnetic_atom": 0.1}]}, "structure": {"cell": {"a": 6.769, "c": 11.813}, "sites": [["Na", "2c", "1/3", "2/3", 0.25], ["Ag", "2b", 0, 0, 0], ["Np", "2d", "2/3", "1/3", 0.25], ["Cl", "12i", 0.0156, 0.348, 0.6246]], "relaxed_in": "r²SCAN+rVV10", "starting_structure": "a calculated one from the Alexandria database"}, "ground_state": {"method": "r²SCAN+rVV10", "program": "dft", "energy_above_hull_meV_per_atom": 3}, "notes_on_the_results": {"notes": ["By their coarse meshes of k-points, the list's energies can be several meV off.", "The lowest orders that were compared lie within 1 meV per magnetic atom of each other, so in this method the crystal would order only below about 10 K, if at all, unless other pairs of spins couple more strongly.", "The magnetic order is undecided, since the lowest states are too close to rank with confidence. One of them has opposed spins and no net moment, and the values are for another.", "This is the lowest state found from 14 collinear starts. The list's distances and energies, per Np, are from rougher runs with fewer k-points, on one structure close to the final one. With the two compared states relaxed and with the full k-points, the best other state lies 0.1 meV per Np higher. In the rougher runs, an opposed order at +0.1 meV per Np has a gap in r²SCAN+rVV10 that is 0.11 eV wider than parallel spins'. The list leaves out further states, from +0.2 up."]}}